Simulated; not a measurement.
{"series": "on several surfaces: Ti(OiPr)₄ binds at X–H and loses OiPr as iPrOH", "what_changes": "the surface", "about": "These values are gathered from the members' own records, and the series may have further members that aren't given here. A pair of members is compared in the methods that have both. The methods disagree on it if two put it in opposite orders, each by more than any stated margin, and it's otherwise too close to tell if one is within that margin. Signs are counted likewise. A percentage is null where the mean size is within the margin. Agreement between methods doesn't show that they're right.", "quantities": [{"quantity": "the barrier from the lowest earlier minimum on the surface to the saddle, in eV", "methods_and_checks": ["Plane-wave PAW DFT on slabs in VASP 6.6.1, with no zero-point terms. A learned potential proposed the structures, r²SCAN+rVV10 converged them, and any other method is a single point on those. This sort of step missed our check against measurements. Against 4 measured apparent activation energies, of silanes with silica's OH and of water with Al–CH₃, with zero-point terms added, r²SCAN+rVV10 was off by 0.27 eV on average (31% of their mean size), and too low in 2. On the same structures the error was 0.26 eV (30%) in HSE06-D3(BJ), 0.28 eV (33%) in rev-vdW-DF2, 0.48 eV (56%) in RPBE. Of 5 differences over 0.3 eV between those cases, r²SCAN+rVV10 had the right sign in 3, and was off by 0.45 eV (55%) on average. One reference was measured in supercritical CO₂, and one is our slope through two measured rates. No barrier of a metal precursor, or on a nitride, was checked. As a rough test of energies, one molecule's ligand exchanges in r²SCAN+rVV10 released this share of a whole cycle's measured heat, which includes the film's condensation: 72% for Al₂O₃. These checks, and any counts of repeated searches, are from calculations in our DFT code, another code. On our DFT code's structures for 81 cases, VASP's barriers and energies differed from that code's by a mean 0.016 eV in r²SCAN+rVV10 (1.4% of their mean size), by 0.009 eV or less in HSE06-D3(BJ) and RPBE (under 1%), and by 0.031 eV in rev-vdW-DF2 (3%). In the 38 quickest of 64 cases that were repeated whole, r²SCAN+rVV10's values differed by a median 0.013 eV (1%). But three of those searches ended with another path or site, and had values up to fourfold, or 1.5 eV, apart. RPBE has no dispersion term, so can put a state that dispersion binds, as it does a large adsorbed molecule, far too high. The methods' agreement is therefore also counted without it."], "members": [{"member": "AlN(10-10), with one NH₂ on each top Al and one H on each top N", "note": "Its own record lists a doubt.", "r²SCAN+rVV10": 0.61, "HSE06-D3(BJ)": 0.74, "rev-vdW-DF2": 0.77, "RPBE": 2.04}, {"member": "amorphous InGaZnO₄ with 6.9 OH per nm²", "note": "No path was found."}, {"member": "hydroxylated monoclinic ZrO₂(-111), with 4.5 bridging OH per nm²", "r²SCAN+rVV10": 0.83, "HSE06-D3(BJ)": 0.81, "rev-vdW-DF2": 0.77, "RPBE": 0.67}], "agreement": {"margin": 0.03, "all methods but RPBE": {"on_each_member's_sign": {"agree": 2, "disagree": 0}, "on_each_pair's_order": {"agree": 0, "disagree": 0, "too_close_to_tell": 1}}, "all methods": {"on_each_member's_sign": {"agree": 2, "disagree": 0}, "on_each_pair's_order": {"agree": 0, "disagree": 1}}, "HSE06-D3(BJ) against r²SCAN+rVV10": {"on_each_member's_sign": {"agree": 2, "disagree": 0}, "on_each_pair's_order": {"agree": 1, "disagree": 0}, "mean_difference": 0.055, "mean_absolute_difference_as_percent_of_the_mean_size": 10.4, "mean_absolute_difference_in_changes_between_members_as_percent_of_their_mean_size": 68.2}, "rev-vdW-DF2 against r²SCAN+rVV10": {"on_each_member's_sign": {"agree": 2, "disagree": 0}, "on_each_pair's_order": {"agree": 0, "disagree": 0, "too_close_to_tell": 1}, "mean_difference": 0.05, "mean_absolute_difference_as_percent_of_the_mean_size": 15.3, "mean_absolute_difference_in_changes_between_members_as_percent_of_their_mean_size": 100.0}, "RPBE against r²SCAN+rVV10": {"on_each_member's_sign": {"agree": 2, "disagree": 0}, "on_each_pair's_order": {"agree": 0, "disagree": 1}, "mean_difference": 0.635, "mean_absolute_difference_as_percent_of_the_mean_size": 110.4, "mean_absolute_difference_in_changes_between_members_as_percent_of_their_mean_size": 722.7}}}, {"quantity": "the largest rise on the whole way from the reactants to the products, any desorption included, in eV", "methods_and_checks": ["Plane-wave PAW DFT on slabs in VASP 6.6.1, with no zero-point terms. A learned potential proposed the structures, r²SCAN+rVV10 converged them, and any other method is a single point on those. This sort of step missed our check against measurements. Against 4 measured apparent activation energies, of silanes with silica's OH and of water with Al–CH₃, with zero-point terms added, r²SCAN+rVV10 was off by 0.27 eV on average (31% of their mean size), and too low in 2. On the same structures the error was 0.26 eV (30%) in HSE06-D3(BJ), 0.28 eV (33%) in rev-vdW-DF2, 0.48 eV (56%) in RPBE. Of 5 differences over 0.3 eV between those cases, r²SCAN+rVV10 had the right sign in 3, and was off by 0.45 eV (55%) on average. One reference was measured in supercritical CO₂, and one is our slope through two measured rates. No barrier of a metal precursor, or on a nitride, was checked. As a rough test of energies, one molecule's ligand exchanges in r²SCAN+rVV10 released this share of a whole cycle's measured heat, which includes the film's condensation: 72% for Al₂O₃. These checks, and any counts of repeated searches, are from calculations in our DFT code, another code. On our DFT code's structures for 81 cases, VASP's barriers and energies differed from that code's by a mean 0.016 eV in r²SCAN+rVV10 (1.4% of their mean size), by 0.009 eV or less in HSE06-D3(BJ) and RPBE (under 1%), and by 0.031 eV in rev-vdW-DF2 (3%). In the 38 quickest of 64 cases that were repeated whole, r²SCAN+rVV10's values differed by a median 0.013 eV (1%). But three of those searches ended with another path or site, and had values up to fourfold, or 1.5 eV, apart. RPBE has no dispersion term, so can put a state that dispersion binds, as it does a large adsorbed molecule, far too high. The methods' agreement is therefore also counted without it."], "members": [{"member": "AlN(10-10), with one NH₂ on each top Al and one H on each top N", "note": "Its own record lists a doubt.", "r²SCAN+rVV10": 1.13, "HSE06-D3(BJ)": 1.07, "rev-vdW-DF2": 1.18, "RPBE": 2.63}, {"member": "amorphous InGaZnO₄ with 6.9 OH per nm²", "note": "No path was found."}, {"member": "hydroxylated monoclinic ZrO₂(-111), with 4.5 bridging OH per nm²", "r²SCAN+rVV10": 0.83, "HSE06-D3(BJ)": 0.81, "rev-vdW-DF2": 0.77, "RPBE": 0.9}], "agreement": {"margin": 0.03, "all methods but RPBE": {"on_each_member's_sign": {"agree": 2, "disagree": 0}, "on_each_pair's_order": {"agree": 1, "disagree": 0}}, "all methods": {"on_each_member's_sign": {"agree": 2, "disagree": 0}, "on_each_pair's_order": {"agree": 1, "disagree": 0}}, "HSE06-D3(BJ) against r²SCAN+rVV10": {"on_each_member's_sign": {"agree": 2, "disagree": 0}, "on_each_pair's_order": {"agree": 1, "disagree": 0}, "mean_difference": -0.04, "mean_absolute_difference_as_percent_of_the_mean_size": 4.1, "mean_absolute_difference_in_changes_between_members_as_percent_of_their_mean_size": 13.3}, "rev-vdW-DF2 against r²SCAN+rVV10": {"on_each_member's_sign": {"agree": 2, "disagree": 0}, "on_each_pair's_order": {"agree": 1, "disagree": 0}, "mean_difference": -0.005, "mean_absolute_difference_as_percent_of_the_mean_size": 5.6, "mean_absolute_difference_in_changes_between_members_as_percent_of_their_mean_size": 36.7}, "RPBE against r²SCAN+rVV10": {"on_each_member's_sign": {"agree": 2, "disagree": 0}, "on_each_pair's_order": {"agree": 1, "disagree": 0}, "mean_difference": 0.785, "mean_absolute_difference_as_percent_of_the_mean_size": 80.1, "mean_absolute_difference_in_changes_between_members_as_percent_of_their_mean_size": 476.7}}}, {"quantity": "the saddle's energy from the gas, in eV", "methods_and_checks": ["Plane-wave PAW DFT on slabs in VASP 6.6.1, with no zero-point terms. A learned potential proposed the structures, r²SCAN+rVV10 converged them, and any other method is a single point on those. This sort of step missed our check against measurements. Against 4 measured apparent activation energies, of silanes with silica's OH and of water with Al–CH₃, with zero-point terms added, r²SCAN+rVV10 was off by 0.27 eV on average (31% of their mean size), and too low in 2. On the same structures the error was 0.26 eV (30%) in HSE06-D3(BJ), 0.28 eV (33%) in rev-vdW-DF2, 0.48 eV (56%) in RPBE. Of 5 differences over 0.3 eV between those cases, r²SCAN+rVV10 had the right sign in 3, and was off by 0.45 eV (55%) on average. One reference was measured in supercritical CO₂, and one is our slope through two measured rates. No barrier of a metal precursor, or on a nitride, was checked. As a rough test of energies, one molecule's ligand exchanges in r²SCAN+rVV10 released this share of a whole cycle's measured heat, which includes the film's condensation: 72% for Al₂O₃. These checks, and any counts of repeated searches, are from calculations in our DFT code, another code. On our DFT code's structures for 81 cases, VASP's barriers and energies differed from that code's by a mean 0.016 eV in r²SCAN+rVV10 (1.4% of their mean size), by 0.009 eV or less in HSE06-D3(BJ) and RPBE (under 1%), and by 0.031 eV in rev-vdW-DF2 (3%). In the 38 quickest of 64 cases that were repeated whole, r²SCAN+rVV10's values differed by a median 0.013 eV (1%). But three of those searches ended with another path or site, and had values up to fourfold, or 1.5 eV, apart. RPBE has no dispersion term, so can put a state that dispersion binds, as it does a large adsorbed molecule, far too high. The methods' agreement is therefore also counted without it."], "members": [{"member": "AlN(10-10), with one NH₂ on each top Al and one H on each top N", "note": "Its own record lists a doubt.", "r²SCAN+rVV10": -0.58, "HSE06-D3(BJ)": -0.56, "rev-vdW-DF2": -0.29, "RPBE": 2.63}, {"member": "amorphous InGaZnO₄ with 6.9 OH per nm²", "note": "No path was found."}, {"member": "hydroxylated monoclinic ZrO₂(-111), with 4.5 bridging OH per nm²", "r²SCAN+rVV10": -2.62, "HSE06-D3(BJ)": -2.88, "rev-vdW-DF2": -2.12, "RPBE": 0.9}], "agreement": {"margin": 0.03, "all methods but RPBE": {"on_each_member's_sign": {"agree": 2, "disagree": 0}, "on_each_pair's_order": {"agree": 1, "disagree": 0}}, "all methods": {"on_each_member's_sign": {"agree": 0, "disagree": 2}, "on_each_pair's_order": {"agree": 1, "disagree": 0}}, "HSE06-D3(BJ) against r²SCAN+rVV10": {"on_each_member's_sign": {"agree": 2, "disagree": 0}, "on_each_pair's_order": {"agree": 1, "disagree": 0}, "mean_difference": -0.12, "mean_absolute_difference_as_percent_of_the_mean_size": 8.7, "mean_absolute_difference_in_changes_between_members_as_percent_of_their_mean_size": 13.7}, "rev-vdW-DF2 against r²SCAN+rVV10": {"on_each_member's_sign": {"agree": 2, "disagree": 0}, "on_each_pair's_order": {"agree": 1, "disagree": 0}, "mean_difference": 0.395, "mean_absolute_difference_as_percent_of_the_mean_size": 24.7, "mean_absolute_difference_in_changes_between_members_as_percent_of_their_mean_size": 10.3}, "RPBE against r²SCAN+rVV10": {"on_each_member's_sign": {"agree": 0, "disagree": 2}, "on_each_pair's_order": {"agree": 1, "disagree": 0}, "mean_difference": 3.37, "mean_absolute_difference_as_percent_of_the_mean_size": 210.3, "mean_absolute_difference_in_changes_between_members_as_percent_of_their_mean_size": 15.2}}}, {"quantity": "the adsorption energy, in eV", "methods_and_checks": ["Plane-wave PAW DFT on slabs in VASP 6.6.1, with no zero-point terms. A learned potential proposed the structures, r²SCAN+rVV10 converged them, and any other method is a single point on those. This sort of step missed our check against measurements. Against 4 measured apparent activation energies, of silanes with silica's OH and of water with Al–CH₃, with zero-point terms added, r²SCAN+rVV10 was off by 0.27 eV on average (31% of their mean size), and too low in 2. On the same structures the error was 0.26 eV (30%) in HSE06-D3(BJ), 0.28 eV (33%) in rev-vdW-DF2, 0.48 eV (56%) in RPBE. Of 5 differences over 0.3 eV between those cases, r²SCAN+rVV10 had the right sign in 3, and was off by 0.45 eV (55%) on average. One reference was measured in supercritical CO₂, and one is our slope through two measured rates. No barrier of a metal precursor, or on a nitride, was checked. As a rough test of energies, one molecule's ligand exchanges in r²SCAN+rVV10 released this share of a whole cycle's measured heat, which includes the film's condensation: 72% for Al₂O₃. These checks, and any counts of repeated searches, are from calculations in our DFT code, another code. On our DFT code's structures for 81 cases, VASP's barriers and energies differed from that code's by a mean 0.016 eV in r²SCAN+rVV10 (1.4% of their mean size), by 0.009 eV or less in HSE06-D3(BJ) and RPBE (under 1%), and by 0.031 eV in rev-vdW-DF2 (3%). In the 38 quickest of 64 cases that were repeated whole, r²SCAN+rVV10's values differed by a median 0.013 eV (1%). But three of those searches ended with another path or site, and had values up to fourfold, or 1.5 eV, apart. RPBE has no dispersion term, so can put a state that dispersion binds, as it does a large adsorbed molecule, far too high. The methods' agreement is therefore also counted without it."], "members": [{"member": "AlN(10-10), with one NH₂ on each top Al and one H on each top N", "note": "Its own record lists a doubt.", "r²SCAN+rVV10": -1.19, "HSE06-D3(BJ)": -1.31, "rev-vdW-DF2": -1.06, "RPBE": 0.59}, {"member": "amorphous InGaZnO₄ with 6.9 OH per nm²", "note": "Its own record lists a doubt. In its adsorbed state a bond of the surface's own has already changed. It lies at whichever site of one amorphous patch its own search chose, so a difference from another member can be that of their sites.", "r²SCAN+rVV10": -2.76, "HSE06-D3(BJ)": -2.63, "rev-vdW-DF2": -2.34, "RPBE": 0.14}, {"member": "hydroxylated monoclinic ZrO₂(-111), with 4.5 bridging OH per nm²", "note": "In its adsorbed state a bond of the surface's own has already changed.", "r²SCAN+rVV10": -3.45, "HSE06-D3(BJ)": -3.69, "rev-vdW-DF2": -2.89, "RPBE": 0.23}], "agreement": {"margin": 0.03, "all methods but RPBE": {"on_each_member's_sign": {"agree": 3, "disagree": 0}, "on_each_pair's_order": {"agree": 3, "disagree": 0}}, "all methods": {"on_each_member's_sign": {"agree": 0, "disagree": 3}, "on_each_pair's_order": {"agree": 2, "disagree": 1}}, "HSE06-D3(BJ) against r²SCAN+rVV10": {"on_each_member's_sign": {"agree": 3, "disagree": 0}, "on_each_pair's_order": {"agree": 3, "disagree": 0}, "mean_difference": -0.0767, "mean_absolute_difference_as_percent_of_the_mean_size": 6.6, "mean_absolute_difference_in_changes_between_members_as_percent_of_their_mean_size": 16.4}, "rev-vdW-DF2 against r²SCAN+rVV10": {"on_each_member's_sign": {"agree": 3, "disagree": 0}, "on_each_pair's_order": {"agree": 3, "disagree": 0}, "mean_difference": 0.37, "mean_absolute_difference_as_percent_of_the_mean_size": 15.0, "mean_absolute_difference_in_changes_between_members_as_percent_of_their_mean_size": 19.0}, "RPBE against r²SCAN+rVV10": {"on_each_member's_sign": {"agree": 0, "disagree": 3}, "on_each_pair's_order": {"agree": 2, "disagree": 1}, "mean_difference": 2.79, "mean_absolute_difference_as_percent_of_the_mean_size": 113.0, "mean_absolute_difference_in_changes_between_members_as_percent_of_their_mean_size": 84.1}}}, {"quantity": "the reaction energy, in eV", "methods_and_checks": ["Plane-wave PAW DFT on slabs in VASP 6.6.1, with no zero-point terms. A learned potential proposed the structures, r²SCAN+rVV10 converged them, and any other method is a single point on those. This sort of step missed our check against measurements. Against 4 measured apparent activation energies, of silanes with silica's OH and of water with Al–CH₃, with zero-point terms added, r²SCAN+rVV10 was off by 0.27 eV on average (31% of their mean size), and too low in 2. On the same structures the error was 0.26 eV (30%) in HSE06-D3(BJ), 0.28 eV (33%) in rev-vdW-DF2, 0.48 eV (56%) in RPBE. Of 5 differences over 0.3 eV between those cases, r²SCAN+rVV10 had the right sign in 3, and was off by 0.45 eV (55%) on average. One reference was measured in supercritical CO₂, and one is our slope through two measured rates. No barrier of a metal precursor, or on a nitride, was checked. As a rough test of energies, one molecule's ligand exchanges in r²SCAN+rVV10 released this share of a whole cycle's measured heat, which includes the film's condensation: 72% for Al₂O₃. These checks, and any counts of repeated searches, are from calculations in our DFT code, another code. On our DFT code's structures for 81 cases, VASP's barriers and energies differed from that code's by a mean 0.016 eV in r²SCAN+rVV10 (1.4% of their mean size), by 0.009 eV or less in HSE06-D3(BJ) and RPBE (under 1%), and by 0.031 eV in rev-vdW-DF2 (3%). In the 38 quickest of 64 cases that were repeated whole, r²SCAN+rVV10's values differed by a median 0.013 eV (1%). But three of those searches ended with another path or site, and had values up to fourfold, or 1.5 eV, apart. RPBE has no dispersion term, so can put a state that dispersion binds, as it does a large adsorbed molecule, far too high. The methods' agreement is therefore also counted without it."], "members": [{"member": "AlN(10-10), with one NH₂ on each top Al and one H on each top N", "note": "Its own record lists a doubt. In RPBE another of its products lies lower.", "r²SCAN+rVV10": -0.29, "HSE06-D3(BJ)": -0.45, "rev-vdW-DF2": -0.09, "RPBE": 1.57}, {"member": "amorphous InGaZnO₄ with 6.9 OH per nm²", "note": "Its own record lists a doubt. It lies at whichever site of one amorphous patch its own search chose, so a difference from another member can be that of their sites.", "r²SCAN+rVV10": -1.6, "HSE06-D3(BJ)": -1.48, "rev-vdW-DF2": -1.19, "RPBE": 0.67}, {"member": "hydroxylated monoclinic ZrO₂(-111), with 4.5 bridging OH per nm²", "r²SCAN+rVV10": -2.83, "HSE06-D3(BJ)": -3.19, "rev-vdW-DF2": -2.44, "RPBE": -0.62}], "agreement": {"margin": 0.03, "all methods but RPBE": {"on_each_member's_sign": {"agree": 3, "disagree": 0}, "on_each_pair's_order": {"agree": 3, "disagree": 0}}, "all methods": {"on_each_member's_sign": {"agree": 1, "disagree": 2}, "on_each_pair's_order": {"agree": 3, "disagree": 0}}, "HSE06-D3(BJ) against r²SCAN+rVV10": {"on_each_member's_sign": {"agree": 3, "disagree": 0}, "on_each_pair's_order": {"agree": 3, "disagree": 0}, "mean_difference": -0.133, "mean_absolute_difference_as_percent_of_the_mean_size": 13.6, "mean_absolute_difference_in_changes_between_members_as_percent_of_their_mean_size": 18.9}, "rev-vdW-DF2 against r²SCAN+rVV10": {"on_each_member's_sign": {"agree": 3, "disagree": 0}, "on_each_pair's_order": {"agree": 3, "disagree": 0}, "mean_difference": 0.333, "mean_absolute_difference_as_percent_of_the_mean_size": 21.2, "mean_absolute_difference_in_changes_between_members_as_percent_of_their_mean_size": 8.3}, "RPBE against r²SCAN+rVV10": {"on_each_member's_sign": {"agree": 1, "disagree": 2}, "on_each_pair's_order": {"agree": 3, "disagree": 0}, "mean_difference": 2.11, "mean_absolute_difference_as_percent_of_the_mean_size": 134.3, "mean_absolute_difference_in_changes_between_members_as_percent_of_their_mean_size": 16.1}}}]}